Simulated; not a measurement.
{"formula": "Rb2Y2ZrS6", "space_group": "C2/m", "property": "Bader charges", "method": {"name": "r²SCAN+rVV10, with Bader's analysis of the density", "program": "our DFT code", "known_error": "In our tests on over 100 crystals, our DFT code's and VASP's mean charges of an element differed by 0.01 e in the median, and by about 0.3 e at most, in perchlorates, where our DFT code's match a calculation with all the electrons."}, "notes": ["A Bader charge is not an oxidation state: in a salt it's usually smaller, and in an alloy it also counts how the atoms share the space.", "Our own script averages the atoms' charges, and gives any maximum of the density on a bond between two like atoms of a non-metal or metalloid to those atoms.", "The remaining notes are on the crystal's structure and ground state.", "The gap in r²SCAN+rVV10 is typically 20 to 30% too narrow, by our tests."], "values": {"mean_charges_e": {"Rb": 0.82, "Y": 2.02, "Zr": 2.24, "S": -1.32}, "mean_basin_volumes_Å3": {"Rb": 28.0, "Y": 14.3, "Zr": 12.6, "S": 33.0}}, "structure": {"cell": {"a": 6.792, "b": 11.694, "c": 8.086, "beta": 106.68}, "sites": [["Rb", "4g", 0, 0.1702, 0], ["Y", "4h", 0, 0.3335, 0.5], ["Zr", "2c", 0, 0, 0.5], ["S", "4i", 0.2519, 0, 0.3125], ["S", "8j", 0.2234, 0.1586, 0.6883]], "relaxed_in": "r²SCAN+rVV10", "starting_structure": "a calculated one from the Alexandria database"}, "ground_state": {"method": "r²SCAN+rVV10", "program": "our DFT code", "energy_above_hull_meV_per_atom": 0, "magnetic_order": "none"}, "notes_on_the_results": {"notes": ["The basins leave out 4% of the cell, where the density is under 0.001 electrons per bohr³."]}, "run_times": {"this_property": ["Our DFT code, r²SCAN+rVV10 single point with Bader charges (11 atoms, 180 k-points): 13 s on 16 vCPUs (Intel Xeon)."]}}